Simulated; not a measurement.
{"material": "WTe₂ on HfSeS", "family": "stacked monolayers of transition-metal dichalcogenides", "design": {"first": "HfSeS", "second": "WTe2"}, "what": "The band offsets of one monolayer on another. The barrier for an electron is the second sheet's conduction edge less the first's, and for a hole the first's valence edge less the second's. Where a sheet's two faces are of different elements, the one named last faces the other sheet. A polar sheet's free structure may be given either way up. No sheet's stability was tested. Structures are Cartesian, in Å.", "method": "Each free sheet is relaxed in r²SCAN+rVV10 within its structure type, after a rough relaxation in PBEsol. Its band edges against the vacuum are HSE06's, with r²SCAN's shift by spin–orbit coupling. A slightly strained common cell, relaxed in r²SCAN+rVV10, adds the dipole that joining makes. It stands for a twisted or incommensurate stack, on which the spacing and binding depend. The sheets' mixing of states and screening of each other are left out, as are excitons, and an alloy is one ordered cell. All is in VASP, without spin polarisation.", "check_against_measurements": {"summary": "Five measured barriers for electrons, all between dichalcogenides of Mo, W or Pt, were missed by 0.07 eV on average, and the difference between two that share a sheet by 0.13 eV, against 0.29 for predicting no change. Three are differences of excitons' energies that neglect their binding, so are probably too small (Baranowski 2017, Catanzaro 2023, Zhao 2024), one is converted from a valence offset (Li 2021, with Goryca 2019's gaps), and the only one from tunnelling spectra was missed by 0.26 eV (Zhang 2025). No polar sheet, no sheet of Zr, Hf or Pd, and no gap or binding energy was checked.", "properties": {"barrier for electrons": {"bar": "missed, with only five measured junctions and four independent changes, where it asks for six of each (their error in a change was 0.13 eV, against 0.29 for predicting none)", "least_change_taken_as_resolved": "0.3 eV"}}, "failed": {"barrier for holes": "an error in a change of 1.12 eV, against a bar of 0.35 and 1.07 for predicting no change, mostly through three doubtful measurements among nine"}}, "warnings": ["This is the prismatic form of WTe₂. The monolayer that is grown has the distorted 1T′ structure instead, with a far smaller gap (Tang et al., arXiv:1703.03151)."], "caution": "Some of these results are doubtful; see the notes after them.", "first": {"name": "HfSeS", "formula": "HfSeS", "structure_type": "octahedra, like CdI₂", "edges_against_the_facing_vacuum_eV": {"r2SCAN": {"valence": -6.076, "conduction": -4.917}, "HSE06": {"valence": -6.325, "conduction": -4.769}, "HSE06_with_spin_orbit_shift": {"valence": -6.178, "conduction": -4.767}}, "edges_in_this_cell's_zone": ["Γ", "M"], "gap_eV": 1.411, "least_direct_gap_eV": 2.289, "vacuum_rise_from_far_to_facing_side_eV": -0.069, "before_relaxing": {"symbols": ["S", "Hf", "Se"], "cell": [[3.6465, 0.0, 0.0], [-1.82325, 3.157962, 0.0], [0.0, 0.0, 17.129279]], "positions": [[-0.0, 2.105308, 7.0], [0.0, 0.0, 8.438812], [1.82325, 1.052654, 10.129279]]}, "relaxed": {"symbols": ["S", "Hf", "Se"], "cell": [[3.689182, 0.0, 0.0], [-1.844591, 3.194925, 0.0], [0.0, 0.0, 16.992775]], "positions": [[-0.0, 2.12995, 7.0], [-0.0, 0.0, 8.385896], [1.844591, 1.064975, 9.992775]]}}, "second": {"name": "WTe2", "formula": "WTe2", "structure_type": "trigonal prisms, like MoS₂", "edges_against_the_facing_vacuum_eV": {"r2SCAN": {"valence": -4.834, "conduction": -3.668}, "HSE06": {"valence": -4.999, "conduction": -3.532}, "HSE06_with_spin_orbit_shift": {"valence": -4.718, "conduction": -3.578}}, "edges_in_this_cell's_zone": ["K", "K"], "gap_eV": 1.139, "least_direct_gap_eV": 1.139, "vacuum_rise_from_far_to_facing_side_eV": -0.0, "before_relaxing": {"symbols": ["Te", "W", "Te"], "cell": [[3.6025, 0.0, 0.0], [-1.80125, 3.119857, 0.0], [0.0, 0.0, 17.598054]], "positions": [[-0.0, 2.079904, 7.0], [0.0, 0.0, 8.799027], [-0.0, 2.079904, 10.598054]]}, "relaxed": {"symbols": ["Te", "W", "Te"], "cell": [[3.541878, 0.0, 0.0], [-1.770939, 3.067357, 0.0], [0.0, 0.0, 17.598324]], "positions": [[-0.0, 2.044904, 7.0], [-0.0, 0.0, 8.799162], [-0.0, 2.044904, 10.598324]]}}, "alignment": "type II or III, which this method doesn't settle. In the free sheets the conduction edge of HfSeS is 0.05 eV below the valence edge of WTe₂, and with the dipole it is 0.09 eV above", "barriers_from_first_into_second_eV": {"electron": 1.05, "hole": -1.322}, "stack": {"principal_strains": [[-0.0004, -0.0004], [0.0004, 0.0004]], "spacing_A": 3.581, "rigid_binding_meV_per_A2": 15.59, "rise_of_second_sheet_by_the_dipole_eV": -0.138, "before_relaxing": {"symbols": ["S", "Hf", "Se", "S", "Hf", "Se", "S", "Hf", "Se", "S", "Hf", "Se", "S", "Hf", "Se", "S", "Hf", "Se", "S", "Hf", "Se", "S", "Hf", "Se", "S", "Hf", "Se", "S", "Hf", "Se", "S", "Hf", "Se", "S", "Hf", "Se", "Te", "W", "Te", "Te", "W", "Te", "Te", "W", "Te", "Te", "W", "Te", "Te", "W", "Te", "Te", "W", "Te", "Te", "W", "Te", "Te", "W", "Te", "Te", "W", "Te", "Te", "W", "Te", "Te", "W", "Te", "Te", "W", "Te", "Te", "W", "Te"], "cell": [[12.775062, 0.0, 0.0], [6.387532, 11.06353, 0.0], [0.0, 0.0, 24.083099]], "positions": [[5.322943, 5.531765, 9.992775], [3.193766, 5.531765, 8.606879], [4.258354, 3.687843, 7.0], [8.516709, 7.375687, 9.992775], [6.387532, 7.375687, 8.606879], [7.45212, 5.531765, 7.0], [11.710474, 9.219608, 9.992775], [9.581297, 9.219608, 8.606879], [10.645886, 7.375687, 7.0], [2.129177, 0.0, 9.992775], [0.0, 0.0, 8.606879], [7.45212, 9.219608, 7.0], [5.322943, 1.843922, 9.992775], [3.193766, 1.843922, 8.606879], [4.258354, -0.0, 7.0], [8.516708, 3.687843, 9.992775], [6.387531, 3.687843, 8.606879], [7.45212, 1.843922, 7.0], [11.710474, 5.531765, 9.992775], [9.581297, 5.531765, 8.606879], [10.645885, 3.687843, 7.0], [14.90424, 7.375687, 9.992775], [12.775063, 7.375687, 8.606879], [13.839651, 5.531765, 7.0], [5.322943, 9.219608, 9.992775], [15.968828, 9.219608, 8.606879], [4.258354, 7.375687, 7.0], [8.516708, 0.0, 9.992775], [6.387531, 0.0, 8.606879], [13.839651, 9.219608, 7.0], [11.710474, 1.843922, 9.992775], [9.581297, 1.843922, 8.606879], [10.645885, -0.0, 7.0], [2.129177, 3.687843, 9.992775], [12.775062, 3.687843, 8.606879], [1.064589, 1.843922, 7.0], [16.524503, 6.694647, 17.083099], [17.015851, 8.680408, 15.283937], [16.524503, 6.694647, 13.484775], [13.085063, 7.545687, 17.083099], [13.576411, 9.531449, 15.283937], [13.085063, 7.545687, 13.484775], [14.06776, 4.141524, 17.083099], [14.559108, 6.127285, 15.283937], [14.06776, 4.141524, 13.484775], [9.645623, 8.396728, 17.083099], [10.136972, 10.382489, 15.283937], [9.645623, 8.396728, 13.484775], [10.62832, 4.992565, 17.083099], [11.119668, 6.978326, 15.283937], [10.62832, 4.992565, 13.484775], [11.611017, 1.588402, 17.083099], [12.102365, 3.574163, 15.283937], [11.611017, 1.588402, 13.484775], [7.18888, 5.843606, 17.083099], [7.680229, 7.829367, 15.283937], [7.18888, 5.843606, 13.484775], [8.171577, 2.439443, 17.083099], [8.662926, 4.425204, 15.283937], [8.171577, 2.439443, 13.484775], [15.541806, 10.09881, 17.083099], [9.645622, 1.021041, 15.283937], [15.541806, 10.09881, 13.484775], [4.732137, 3.290484, 17.083099], [5.223486, 5.276245, 15.283937], [4.732137, 3.290484, 13.484775], [12.102366, 10.949851, 17.083099], [6.206183, 1.872082, 15.283937], [12.102366, 10.949851, 13.484775], [2.275394, 0.737361, 17.083099], [2.766743, 2.723122, 15.283937], [2.275394, 0.737361, 13.484775], [6.206183, 9.247769, 17.083099], [0.31, 0.17, 15.283937], [6.206183, 9.247769, 13.484775]]}, "relaxed": {"symbols": ["S", "Hf", "Se", "S", "Hf", "Se", "S", "Hf", "Se", "S", "Hf", "Se", "S", "Hf", "Se", "S", "Hf", "Se", "S", "Hf", "Se", "S", "Hf", "Se", "S", "Hf", "Se", "S", "Hf", "Se", "S", "Hf", "Se", "S", "Hf", "Se", "Te", "W", "Te", "Te", "W", "Te", "Te", "W", "Te", "Te", "W", "Te", "Te", "W", "Te", "Te", "W", "Te", "Te", "W", "Te", "Te", "W", "Te", "Te", "W", "Te", "Te", "W", "Te", "Te", "W", "Te", "Te", "W", "Te", "Te", "W", "Te"], "cell": [[12.775062, 0.0, 0.0], [6.387532, 11.06353, 0.0], [0.0, 0.0, 24.175281]], "positions": [[5.323076, 5.530981, 9.999659], [3.193974, 5.531411, 8.607545], [4.25908, 3.688014, 7.000077], [8.51447, 7.375314, 9.997686], [6.387606, 7.375778, 8.607212], [7.451865, 5.531924, 7.000096], [11.709846, 9.218533, 9.997908], [9.580744, 9.220104, 8.606619], [10.645515, 7.375744, 7.000404], [2.128579, -0.003048, 9.991093], [8.9e-05, 0.000318, 8.606978], [7.451711, 9.219086, 7.000084], [5.32388, 1.843584, 9.997893], [3.19336, 1.844469, 8.606773], [4.259129, -3e-06, 7.000303], [8.517388, 3.690603, 9.996886], [6.387528, 3.688052, 8.607449], [7.451979, 1.844406, 7.000165], [11.713324, 5.532671, 9.994908], [9.580788, 5.531296, 8.607386], [10.645305, 3.688989, 7.000042], [14.904218, 7.375878, 9.997801], [12.774997, 7.375297, 8.606599], [13.84017, 5.53184, 7.000257], [18.094361, 9.218963, 9.992424], [15.969704, 9.219601, 8.606618], [17.033094, 7.374699, 7.000142], [8.515883, 0.002928, 9.994604], [6.387752, 0.000582, 8.607166], [13.839472, 9.219651, 7.000464], [11.711007, 1.845983, 9.987833], [9.581699, 1.843801, 8.606719], [10.645561, -0.000164, 7.000062], [14.90706, 3.685351, 9.993134], [12.774711, 3.687242, 8.606543], [1.065077, 1.843796, 7.0], [16.524352, 6.694674, 17.174806], [17.016751, 8.680022, 15.376096], [16.52623, 6.694679, 13.573556], [13.085096, 7.54566, 17.174961], [13.575829, 9.530914, 15.374984], [13.084304, 7.545407, 13.574094], [14.06769, 4.141887, 17.174995], [14.559177, 6.128409, 15.375269], [14.065426, 4.143333, 13.579031], [9.645852, 8.396673, 17.175031], [10.137559, 10.3825, 15.375604], [9.646634, 8.397528, 13.574971], [10.628246, 4.992464, 17.175025], [11.119853, 6.977907, 15.375504], [10.625056, 4.991011, 13.576611], [11.611022, 1.588368, 17.175281], [12.101192, 3.574377, 15.376536], [11.610254, 1.586978, 13.584572], [7.188702, 5.843614, 17.174984], [7.682142, 7.828807, 15.375882], [7.189205, 5.842718, 13.572647], [8.171475, 2.439282, 17.174829], [8.661889, 4.424061, 15.376017], [8.169854, 2.437223, 13.575601], [15.54187, 10.098545, 17.175078], [9.644414, 1.019574, 15.376562], [15.543444, 10.096253, 13.577373], [4.732224, 3.290433, 17.174882], [5.223558, 5.276909, 15.375297], [4.731602, 3.292964, 13.573423], [12.102264, 10.949731, 17.174875], [6.204906, 1.87194, 15.37599], [12.102898, 10.951113, 13.574186], [2.275545, 0.737505, 17.175132], [2.766735, 2.724819, 15.376162], [2.276162, 0.740802, 13.580878], [6.206379, 9.247968, 17.174985], [0.311177, 0.169939, 15.377491], [6.209957, 9.247224, 13.579463]]}}, "notes_on_the_results": {"warnings": ["Whatever its alignment is said to be, the junction has next to no gap, by HSE06's or r²SCAN's edges or at the k-points of the strained stack. Electrons can then cross between the sheets, which the stack's coarse k-mesh counts badly, so the dipole, the barriers and the type of alignment are unreliable."]}, "run_times": ["r²SCAN+rVV10 relaxation of a free sheet in VASP, on 9×9 k-points, 2 runs (3 atoms): 290 to 1,118 s each on 16 vCPUs (AMD EPYC, Intel Xeon).", "r²SCAN and HSE06 bands of a free sheet in VASP, on 12×12 k-points (3 atoms): 145 s on 16 vCPUs (Intel Xeon).", "r²SCAN bands of a free sheet with spin–orbit coupling in VASP, on 24×24 k-points (3 atoms): 318 s on 16 vCPUs (Intel Xeon).", "r²SCAN and HSE06 bands of a free sheet in VASP, on 18×18 k-points (3 atoms): 364 s on 16 vCPUs (AMD EPYC).", "r²SCAN bands of a free sheet with spin–orbit coupling in VASP, on 36×36 k-points (3 atoms): 452 s on 16 vCPUs (AMD EPYC).", "r²SCAN+rVV10 search for the stack's spacing in VASP, on 2×2 k-points (75 atoms): 2,552 s on 60 vCPUs (AMD EPYC).", "r²SCAN+rVV10 relaxation of the stack in VASP, on 2×2 k-points (75 atoms): 1,514 s on 60 vCPUs (AMD EPYC).", "r²SCAN+rVV10 energy and dipole of the stack in VASP, on 2×2 k-points (75 atoms): 689 s on 60 vCPUs (AMD EPYC).", "r²SCAN+rVV10 energy and dipole of the stack's lower sheet in VASP, on 2×2 k-points (36 atoms): 556 s on 60 vCPUs (AMD EPYC).", "r²SCAN+rVV10 energy and dipole of the stack's upper sheet in VASP, on 2×2 k-points (39 atoms): 1,161 s on 60 vCPUs (AMD EPYC)."]}